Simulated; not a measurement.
{"formula": "ZnS", "space_group": "P3m1", "property": "electric field gradients and quadrupole couplings", "method": {"name": "r²SCAN", "program": "dft", "known_error": "In our tests on 74 crystals, 83 quadrupole couplings of various elements lay typically 10% from the measured ones, and within 25% four times in five, though small ones can be far off."}, "notes": ["The gradients are for atoms at rest. Vzz is the tensor's principal value of largest size. A coupling is the size of eQVzz/h, for the isotope's tabulated quadrupole moment Q (Stone, IAEA, INDC(NDS)-0833, 2021). A site's number counts its element's sites in the structure's order.", "The remaining notes are on the crystal's structure and ground state.", "The gap in r²SCAN is typically 20 to 30% too narrow, by our tests."], "structure": {"cell": {"a": 3.81, "c": 80.954}, "sites": [["Zn", "1a", 0, 0, 0], ["Zn", "1a", 0, 0, 0.077], ["Zn", "1a", 0, 0, 0.1923], ["Zn", "1a", 0, 0, 0.2693], ["Zn", "1a", 0, 0, 0.3846], ["Zn", "1a", 0, 0, 0.5], ["Zn", "1a", 0, 0, 0.6154], ["Zn", "1a", 0, 0, 0.7308], ["Zn", "1a", 0, 0, 0.8462], ["Zn", "1b", "1/3", "2/3", 0.1154], ["Zn", "1b", "1/3", "2/3", 0.2308], ["Zn", "1b", "1/3", "2/3", 0.3462], ["Zn", "1b", "1/3", "2/3", 0.4615], ["Zn", "1b", "1/3", "2/3", 0.5385], ["Zn", "1b", "1/3", "2/3", 0.6923], ["Zn", "1b", "1/3", "2/3", 0.7693], ["Zn", "1b", "1/3", "2/3", 0.8846], ["Zn", "1b", "1/3", "2/3", 0.9616], ["Zn", "1c", "2/3", "1/3", 0.0385], ["Zn", "1c", "2/3", "1/3", 0.1539], ["Zn", "1c", "2/3", "1/3", 0.3077], ["Zn", "1c", "2/3", "1/3", 0.423], ["Zn", "1c", "2/3", "1/3", 0.5769], ["Zn", "1c", "2/3", "1/3", 0.6539], ["Zn", "1c", "2/3", "1/3", 0.8077], ["Zn", "1c", "2/3", "1/3", 0.9231], ["S", "1a", 0, 0, 0.0482], ["S", "1a", 0, 0, 0.1635], ["S", "1a", 0, 0, 0.2405], ["S", "1a", 0, 0, 0.3558], ["S", "1a", 0, 0, 0.4711], ["S", "1a", 0, 0, 0.5865], ["S", "1a", 0, 0, 0.7019], ["S", "1a", 0, 0, 0.8173], ["S", "1a", 0, 0, 0.9712], ["S", "1b", "1/3", "2/3", 0.0866], ["S", "1b", "1/3", "2/3", 0.2019], ["S", "1b", "1/3", "2/3", 0.3173], ["S", "1b", "1/3", "2/3", 0.4327], ["S", "1b", "1/3", "2/3", 0.5097], ["S", "1b", "1/3", "2/3", 0.6635], ["S", "1b", "1/3", "2/3", 0.7405], ["S", "1b", "1/3", "2/3", 0.8558], ["S", "1b", "1/3", "2/3", 0.9328], ["S", "1c", "2/3", "1/3", 0.0096], ["S", "1c", "2/3", "1/3", 0.125], ["S", "1c", "2/3", "1/3", 0.2789], ["S", "1c", "2/3", "1/3", 0.3942], ["S", "1c", "2/3", "1/3", 0.5481], ["S", "1c", "2/3", "1/3", 0.6251], ["S", "1c", "2/3", "1/3", 0.7789], ["S", "1c", "2/3", "1/3", 0.8942]], "relaxed_in": "r²SCAN", "starting_structure": "a calculated one from the Materials Project"}, "values": {"sites": {"Zn1": {"Vzz_1e21_V_per_m2": 0.042, "asymmetry": 0.0, "Vzz_axis": "along c (towards a neighbouring S)", "isotope": "67Zn", "quadrupole_coupling_size_MHz": 0.123, "highest_NQR_line_MHz": 0.037}, "Zn2": {"Vzz_1e21_V_per_m2": 0.028, "asymmetry": 0.0, "Vzz_axis": "along c (towards a neighbouring S)", "isotope": "67Zn", "quadrupole_coupling_size_MHz": 0.082, "highest_NQR_line_MHz": 0.025}, "Zn3": {"Vzz_1e21_V_per_m2": 0.041, "asymmetry": 0.0, "Vzz_axis": "along c (towards a neighbouring S)", "isotope": "67Zn", "quadrupole_coupling_size_MHz": 0.122, "highest_NQR_line_MHz": 0.037}, "Zn4": {"Vzz_1e21_V_per_m2": 0.028, "asymmetry": 0.0, "Vzz_axis": "along c (towards a neighbouring S)", "isotope": "67Zn", "quadrupole_coupling_size_MHz": 0.081, "highest_NQR_line_MHz": 0.024}, "Zn5": {"Vzz_1e21_V_per_m2": 0.011, "asymmetry": 0.0, "Vzz_axis": "along c (towards a neighbouring S)", "isotope": "67Zn", "quadrupole_coupling_size_MHz": 0.033, "highest_NQR_line_MHz": 0.01}, "Zn6": {"Vzz_1e21_V_per_m2": -0.073, "asymmetry": 0.0, "Vzz_axis": "along c (towards a neighbouring S)", "isotope": "67Zn", "quadrupole_coupling_size_MHz": 0.216, "highest_NQR_line_MHz": 0.065}, "Zn7": {"Vzz_1e21_V_per_m2": -0.074, "asymmetry": 0.0, "Vzz_axis": "along c (towards a neighbouring S)", "isotope": "67Zn", "quadrupole_coupling_size_MHz": 0.217, "highest_NQR_line_MHz": 0.065}, "Zn8": {"Vzz_1e21_V_per_m2": -0.075, "asymmetry": 0.0, "Vzz_axis": "along c (towards a neighbouring S)", "isotope": "67Zn", "quadrupole_coupling_size_MHz": 0.22, "highest_NQR_line_MHz": 0.066}, "Zn9": {"Vzz_1e21_V_per_m2": 0.012, "asymmetry": 0.0, "Vzz_axis": "along c (towards a neighbouring S)", "isotope": "67Zn", "quadrupole_coupling_size_MHz": 0.036, "highest_NQR_line_MHz": 0.011}, "Zn10": {"Vzz_1e21_V_per_m2": 0.009, "asymmetry": 0.0, "Vzz_axis": "along c (towards a neighbouring S)", "isotope": "67Zn", "quadrupole_coupling_size_MHz": 0.028, "highest_NQR_line_MHz": 0.008}, "Zn11": {"Vzz_1e21_V_per_m2": -0.075, "asymmetry": 0.0, "Vzz_axis": "along c (towards a neighbouring S)", "isotope": "67Zn", "quadrupole_coupling_size_MHz": 0.222, "highest_NQR_line_MHz": 0.067}, "Zn12": {"Vzz_1e21_V_per_m2": 0.012, "asymmetry": 0.0, "Vzz_axis": "along c (towards a neighbouring S)", "isotope": "67Zn", "quadrupole_coupling_size_MHz": 0.034, "highest_NQR_line_MHz": 0.01}, "Zn13": {"Vzz_1e21_V_per_m2": 0.043, "asymmetry": 0.0, "Vzz_axis": "along c (towards a neighbouring S)", "isotope": "67Zn", "quadrupole_coupling_size_MHz": 0.127, "highest_NQR_line_MHz": 0.038}, "Zn14": {"Vzz_1e21_V_per_m2": 0.031, "asymmetry": 0.0, "Vzz_axis": "along c (towards a neighbouring S)", "isotope": "67Zn", "quadrupole_coupling_size_MHz": 0.09, "highest_NQR_line_MHz": 0.027}, "Zn15": {"Vzz_1e21_V_per_m2": 0.042, "asymmetry": 0.0, "Vzz_axis": "along c (towards a neighbouring S)", "isotope": "67Zn", "quadrupole_coupling_size_MHz": 0.123, "highest_NQR_line_MHz": 0.037}, "Zn16": {"Vzz_1e21_V_per_m2": 0.027, "asymmetry": 0.0, "Vzz_axis": "along c (towards a neighbouring S)", "isotope": "67Zn", "quadrupole_coupling_size_MHz": 0.08, "highest_NQR_line_MHz": 0.024}, "Zn17": {"Vzz_1e21_V_per_m2": 0.042, "asymmetry": 0.0, "Vzz_axis": "along c (towards a neighbouring S)", "isotope": "67Zn", "quadrupole_coupling_size_MHz": 0.123, "highest_NQR_line_MHz": 0.037}, "Zn18": {"Vzz_1e21_V_per_m2": 0.028, "asymmetry": 0.0, "Vzz_axis": "along c (towards a neighbouring S)", "isotope": "67Zn", "quadrupole_coupling_size_MHz": 0.083, "highest_NQR_line_MHz": 0.025}, "Zn19": {"Vzz_1e21_V_per_m2": -0.073, "asymmetry": 0.0, "Vzz_axis": "along c (towards a neighbouring S)", "isotope": "67Zn", "quadrupole_coupling_size_MHz": 0.217, "highest_NQR_line_MHz": 0.065}, "Zn20": {"Vzz_1e21_V_per_m2": 0.011, "asymmetry": 0.0, "Vzz_axis": "along c (towards a neighbouring S)", "isotope": "67Zn", "quadrupole_coupling_size_MHz": 0.033, "highest_NQR_line_MHz": 0.01}, "Zn21": {"Vzz_1e21_V_per_m2": 0.011, "asymmetry": 0.0, "Vzz_axis": "along c (towards a neighbouring S)", "isotope": "67Zn", "quadrupole_coupling_size_MHz": 0.033, "highest_NQR_line_MHz": 0.01}, "Zn22": {"Vzz_1e21_V_per_m2": 0.013, "asymmetry": 0.0, "Vzz_axis": "along c (towards a neighbouring S)", "isotope": "67Zn", "quadrupole_coupling_size_MHz": 0.039, "highest_NQR_line_MHz": 0.012}, "Zn23": {"Vzz_1e21_V_per_m2": 0.044, "asymmetry": 0.0, "Vzz_axis": "along c (towards a neighbouring S)", "isotope": "67Zn", "quadrupole_coupling_size_MHz": 0.129, "highest_NQR_line_MHz": 0.039}, "Zn24": {"Vzz_1e21_V_per_m2": 0.029, "asymmetry": 0.0, "Vzz_axis": "along c (towards a neighbouring S)", "isotope": "67Zn", "quadrupole_coupling_size_MHz": 0.086, "highest_NQR_line_MHz": 0.026}, "Zn25": {"Vzz_1e21_V_per_m2": 0.01, "asymmetry": 0.0, "Vzz_axis": "along c (towards a neighbouring S)", "isotope": "67Zn", "quadrupole_coupling_size_MHz": 0.03, "highest_NQR_line_MHz": 0.009}, "Zn26": {"Vzz_1e21_V_per_m2": -0.076, "asymmetry": 0.0, "Vzz_axis": "along c (towards a neighbouring S)", "isotope": "67Zn", "quadrupole_coupling_size_MHz": 0.224, "highest_NQR_line_MHz": 0.067}, "S1": {"Vzz_1e21_V_per_m2": 0.077, "asymmetry": 0.0, "isotope": "33S", "quadrupole_coupling_size_MHz": 0.129, "highest_NQR_line_MHz": 0.064}, "S2": {"Vzz_1e21_V_per_m2": 0.014, "asymmetry": 0.0, "isotope": "33S", "quadrupole_coupling_size_MHz": 0.024, "highest_NQR_line_MHz": 0.012}, "S3": {"Vzz_1e21_V_per_m2": 0.08, "asymmetry": 0.0, "isotope": "33S", "quadrupole_coupling_size_MHz": 0.135, "highest_NQR_line_MHz": 0.067}, "S4": {"Vzz_1e21_V_per_m2": 0.006, "asymmetry": 0.0, "isotope": "33S", "quadrupole_coupling_size_MHz": 0.0096, "highest_NQR_line_MHz": 0.0048}, "S5": {"Vzz_1e21_V_per_m2": 0.2, "asymmetry": 0.0, "isotope": "33S", "quadrupole_coupling_size_MHz": 0.34, "highest_NQR_line_MHz": 0.17}, "S6": {"Vzz_1e21_V_per_m2": 0.199, "asymmetry": 0.0, "isotope": "33S", "quadrupole_coupling_size_MHz": 0.334, "highest_NQR_line_MHz": 0.167}, "S7": {"Vzz_1e21_V_per_m2": 0.199, "asymmetry": 0.0, "isotope": "33S", "quadrupole_coupling_size_MHz": 0.334, "highest_NQR_line_MHz": 0.167}, "S8": {"Vzz_1e21_V_per_m2": 0.0}, "S9": {"Vzz_1e21_V_per_m2": 0.012, "asymmetry": 0.0, "isotope": "33S", "quadrupole_coupling_size_MHz": 0.02, "highest_NQR_line_MHz": 0.01}, "S10": {"Vzz_1e21_V_per_m2": 0.0}, "S11": {"Vzz_1e21_V_per_m2": 0.2, "asymmetry": 0.0, "isotope": "33S", "quadrupole_coupling_size_MHz": 0.34, "highest_NQR_line_MHz": 0.17}, "S12": {"Vzz_1e21_V_per_m2": 0.006, "asymmetry": 0.0, "isotope": "33S", "quadrupole_coupling_size_MHz": 0.0093, "highest_NQR_line_MHz": 0.0047}, "S13": {"Vzz_1e21_V_per_m2": 0.016, "asymmetry": 0.0, "isotope": "33S", "quadrupole_coupling_size_MHz": 0.026, "highest_NQR_line_MHz": 0.013}, "S14": {"Vzz_1e21_V_per_m2": 0.08, "asymmetry": 0.0, "isotope": "33S", "quadrupole_coupling_size_MHz": 0.135, "highest_NQR_line_MHz": 0.067}, "S15": {"Vzz_1e21_V_per_m2": 0.012, "asymmetry": 0.0, "isotope": "33S", "quadrupole_coupling_size_MHz": 0.02, "highest_NQR_line_MHz": 0.01}, "S16": {"Vzz_1e21_V_per_m2": 0.076, "asymmetry": 0.0, "isotope": "33S", "quadrupole_coupling_size_MHz": 0.127, "highest_NQR_line_MHz": 0.064}, "S17": {"Vzz_1e21_V_per_m2": 0.01, "asymmetry": 0.0, "isotope": "33S", "quadrupole_coupling_size_MHz": 0.017, "highest_NQR_line_MHz": 0.008}, "S18": {"Vzz_1e21_V_per_m2": 0.076, "asymmetry": 0.0, "isotope": "33S", "quadrupole_coupling_size_MHz": 0.127, "highest_NQR_line_MHz": 0.063}, "S19": {"Vzz_1e21_V_per_m2": 0.199, "asymmetry": 0.0, "isotope": "33S", "quadrupole_coupling_size_MHz": 0.335, "highest_NQR_line_MHz": 0.167}, "S20": {"Vzz_1e21_V_per_m2": 0.0}, "S21": {"Vzz_1e21_V_per_m2": 0.006, "asymmetry": 0.0, "isotope": "33S", "quadrupole_coupling_size_MHz": 0.01, "highest_NQR_line_MHz": 0.005}, "S22": {"Vzz_1e21_V_per_m2": 0.006, "asymmetry": 0.0, "isotope": "33S", "quadrupole_coupling_size_MHz": 0.01, "highest_NQR_line_MHz": 0.005}, "S23": {"Vzz_1e21_V_per_m2": 0.014, "asymmetry": 0.0, "isotope": "33S", "quadrupole_coupling_size_MHz": 0.023, "highest_NQR_line_MHz": 0.012}, "S24": {"Vzz_1e21_V_per_m2": 0.076, "asymmetry": 0.0, "isotope": "33S", "quadrupole_coupling_size_MHz": 0.128, "highest_NQR_line_MHz": 0.064}, "S25": {"Vzz_1e21_V_per_m2": 0.0}, "S26": {"Vzz_1e21_V_per_m2": 0.197, "asymmetry": 0.0, "isotope": "33S", "quadrupole_coupling_size_MHz": 0.331, "highest_NQR_line_MHz": 0.166}}}, "ground_state": {"method": "r²SCAN", "program": "dft", "energy_above_hull_meV_per_atom": 0, "magnetic_order": "none"}, "notes_on_the_results": {"notes": ["At S8, S10, S20 and S25, Vzz is under 0.005 in size, and is counted as zero."]}, "run_times": {"this_property": ["r²SCAN single point with electric field gradients (52 atoms, 100 k-points): 76 s on 16 vCPUs (Intel Xeon)."]}}